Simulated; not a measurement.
{"subject": "Segregation of S in place of Ti to the metastable form of the coincidence interface of C54 TiSi2(001) with N-terminated wurtzite AlN(000-1)", "series": ["Guests in place of Ti at the metastable form of the coincidence interface of C54 TiSi2(001) with N-terminated wurtzite AlN(000-1), in which the guest changes", "S in place of Ti at the interfaces of TiSi2 (C54), in which the other material or the faces that meet changes"], "method": "Plane-wave PAW r²SCAN, at a cutoff of 510 eV, with no spin–orbit coupling, zero-point energy or entropy. The periodic cell has 153 sites and one guest for every 0.79 nm² of the interface, 9.5 Å from its images. Its size is fixed, and its second interface, whose atoms are held, is 14.9 Å away across the TiSi2. The learned potential PET-MAD proposed forms at the interface from 43 starts. r²SCAN relaxed 6 of those forms, mostly the likeliest to be lowest. The perfect crystal, in a cell of 96 sites, was searched likewise. Throughout, the perfect crystal included, the guest replaces one Ti atom. It may prefer another sort of site, which isn't compared here. A guest beside a vacancy wasn't tried, and a large one may lie lower there. Nor was it tried on the sites of the AlN or inside that, where it may lie lower. Relaxations ran to 0.015 eV/Å, looser than the program's default, on 6 k-points with a Gaussian smearing of 0.25 eV. Each energy is a single point on 31 k-points, at a smearing of 0.15 eV, with a search for lower electronic states, extrapolated to no smearing. In those the program solves a few k-points and interpolates to the rest, which isn't its default, and the search's trials take a coarser mesh. The other cells' meshes are about as dense. The other methods are such single points on r²SCAN's lowest structures, scaled to their own volume of TiSi2: PBEsol (480 eV, lengths × 0.996) and RPBE (480 eV, lengths × 1.0114). Neighbours are an element's atoms up to 1.25 times as far as its nearest. A segregation energy is a form's energy less that of the guest's lowest form in the perfect crystal, so a negative one means that the interface binds it. Whether the guest would dissolve or precipitate isn't tested.", "known_errors": "In our tests on 6 cases at interfaces, twice the area moved the lowest segregation energy by 0.04 eV on average (8% of the mean size, and at most 0.11 eV), and the change in the work of separation by 0.07 eV on average (8% of the mean size, and at most 0.18 eV). Harder searches on other potentials found a form over 0.05 eV lower, in the bulk or at the interface, in none of 20 random cases, and on the faces in 4 of 20. None of those tests had a compound wire or SiO2. ", "lab_check": "Too few measurements could be compared to pass or fail our segregation energies at interfaces. Against the only one, a loosely measured enthalpy at Al's interface with Al₂O₃, r²SCAN bound the guest too weakly, by 57% of the measured size.", "clean_interface": {"method": "r²SCAN", "surface_cells_of_wire_and_partner": [4, 9], "angle_between_their_shortest_lattice_vectors_deg": 0.1, "wire_strain_percent": 0, "partner_principal_strains_percent": [2.5, 1.9], "wire_thickness_A": 14.9, "partner_thickness_A": 10.2, "wire_atoms_in_a_full_layer": 12, "wire_atoms_added_at_the_interface": -3, "wires_outer_layers": [{"atoms": 9, "spacing_from_the_partners_first_layer_A": 1.87}], "pairs_across_the_interface": {"Si-Al": {"shortest_A": 2.66, "within_2.78_A": {"pairs_per_nm2": 3.8, "mean_A": 2.71}}, "Si-N": {"shortest_A": 1.8, "within_2.18_A": {"pairs_per_nm2": 7.6, "mean_A": 1.87}}, "Ti-Al": {"shortest_A": 2.87, "within_3.37_A": {"pairs_per_nm2": 10.2, "mean_A": 3.08}}, "Ti-N": {"shortest_A": 2.07, "within_2.77_A": {"pairs_per_nm2": 3.8, "mean_A": 2.09}}}, "work_of_separation_J_m2": 3.41, "parted_face": "The faces keep the interface's own arrangement or number of atoms, so they aren't both perfect.", "work_of_adhesion_against_a_perfect_face_J_m2": 3.21, "work_of_parting_one_layer_within_the_wire_J_m2": 2.77, "found_by": "learned potentials' searches over translations and the number of the wire's formula units, with the lowest forms relaxed in r²SCAN. The orientation and termination were chosen, and the interface was kept sharp."}, "doubts": ["Some of these results are doubtful; see the notes after them."], "in_the_perfect_crystal": [{"form": "in place of Ti", "r²SCAN": {"site_without_the_guest": {"neighbours": "10 Si at a mean 2.67 Å and 4 Ti at a mean 3.19 Å", "Voronoi_volume_A3": 14.0}, "guest_off_that_site_A": 0.98, "guest_to_neighbours_A": {"Si": [2.15, 2.15], "Ti": [2.62, 2.62]}, "guest_Voronoi_volume_A3": 15.4, "largest_move_of_the_host_A": 0.37, "guest_Bader_charge_e": -1.48}}], "at_the_interface": [{"form": "off its site, 1.0 Å from the plane, with one Ti site left empty 1.9 Å away", "such_places_per_nm2": 1.27, "r²SCAN": {"site_without_the_guest": {"neighbours": "1 N at a mean 2.11 Å, 5 Si at a mean 2.59 Å, 1 Ti at a mean 2.74 Å and 3 Al at a mean 3.18 Å", "Voronoi_volume_A3": 15.4}, "guest_off_that_site_A": 1.87, "guest_to_neighbours_A": {"Si": [2.18], "Ti": [2.29, 2.4], "N": [2.77, 2.89, 3.24], "Al": [2.85, 3.2]}, "guest_Voronoi_volume_A3": 16.9, "largest_move_of_the_host_A": 0.54, "guest_Bader_charge_e": -1.26, "segregation_energy_eV": -3.45}}, {"form": "in place of Ti, 1.6 Å from the plane", "such_places_per_nm2": 1.27, "r²SCAN": {"site_without_the_guest": {"neighbours": "1 N at a mean 2.07 Å, 5 Si at a mean 2.62 Å and 3 Ti at a mean 3.02 Å", "Voronoi_volume_A3": 15.4}, "guest_off_that_site_A": 0.65, "guest_to_neighbours_A": {"Si": [2.22, 2.28], "Ti": [2.57, 2.61, 2.91], "N": [2.94]}, "guest_Voronoi_volume_A3": 19.2, "largest_move_of_the_host_A": 1.05, "guest_Bader_charge_e": -1.4, "segregation_energy_eV": -3.42}}, {"form": "off its site, 1.7 Å from the plane, with one Ti site (the roomiest) left empty 1.5 Å away", "such_places_per_nm2": 1.27, "r²SCAN": {"site_without_the_guest": {"neighbours": "10 Si at a mean 2.81 Å and 4 Ti at a mean 3.05 Å", "Voronoi_volume_A3": 15.8}, "guest_off_that_site_A": 1.51, "guest_to_neighbours_A": {"Si": [2.2, 2.54], "Ti": [2.3, 2.33]}, "guest_Voronoi_volume_A3": 17.2, "largest_move_of_the_host_A": 0.43, "guest_Bader_charge_e": -1.29, "segregation_energy_eV": -2.69}}, {"form": "off its site, 1.7 Å from the plane, with one Ti site left empty 1.6 Å away", "such_places_per_nm2": 1.27, "r²SCAN": {"site_without_the_guest": {"neighbours": "10 Si at a mean 2.72 Å and 3 Ti at a mean 3.10 Å", "Voronoi_volume_A3": 14.7}, "guest_off_that_site_A": 1.55, "guest_to_neighbours_A": {"Si": [2.2, 2.31], "Ti": [2.28]}, "guest_Voronoi_volume_A3": 17.6, "largest_move_of_the_host_A": 0.46, "guest_Bader_charge_e": -1.33, "segregation_energy_eV": -2.18}}, {"form": "off its site, 1.2 Å from the plane, with one Ti site (the tightest) left empty 2.3 Å away", "such_places_per_nm2": 1.27, "r²SCAN": {"site_without_the_guest": {"neighbours": "1 N at a mean 2.08 Å, 6 Si at a mean 2.64 Å and 3 Ti at a mean 2.99 Å", "Voronoi_volume_A3": 14.1}, "guest_off_that_site_A": 2.33, "guest_to_neighbours_A": {"Ti": [2.28, 2.33], "Si": [2.42, 2.54, 2.86], "Al": [2.61], "N": [2.77, 2.94, 3.14]}, "guest_Voronoi_volume_A3": 16.2, "largest_move_of_the_host_A": 1.47, "guest_Bader_charge_e": -1.17, "segregation_energy_eV": -2.05}}], "lowest_form": {"segregation_energy_eV": {"r²SCAN": -3.45, "PBEsol": -3.34, "RPBE": -3.19}, "agreement": "The methods agree on the sign. In r²SCAN, PBEsol and RPBE the interface binds the guest. They span 0.26 eV, or 8% of the largest."}, "cohesion": {"method": "The cell is parted between its two materials by 13 Å of vacuum, with a dipole correction, and relaxed. The change in the work of separation is the guest's energy on the faces less that in its lowest form at the interface (Rice and Wang's measure), so a positive one strengthens it and a negative one embrittles it. This is ideal brittle parting, with no plasticity, and it matters only as far as the guest gathers there. r²SCAN relaxed 4 of the potential's forms on the faces. The two materials stay joined at the cell's second interface.", "lab_check": "This sort missed its lab check, of the sign of a guest's effect on adhesion. With the guest in the lowest form that counted on either face, r²SCAN (in some cases r²SCAN+rVV10) had the right sign in 12 of 13 cases where it lowers a measured adhesion, and in 6 of 11 where it raises one (3 of 11 before we found values on oxides' faces unsound, and stopped counting them). With the guest kept on the wire's face those were 9 of 13 and 9 of 11. Most of the measurements are loose, and a bare face can be far more reactive than a real one.", "doubts": ["Some of these results are doubtful; see the notes after them."], "with_the_guest_on_the_face_of_the_wire": {"form": "0.3 Å beneath the outermost plane of the face of TiSi2, with one Ti site left empty 2.4 Å away", "r²SCAN": {"site_without_the_guest": {"neighbours": "6 Si at a mean 2.61 Å and 2 Ti at a mean 3.10 Å"}, "guest_off_that_site_A": 2.41, "guest_to_neighbours_A": {"Si": [2.16], "Ti": [2.47, 2.56]}, "largest_move_of_the_host_A": 1.21, "guest_Bader_charge_e": -1.21, "change_in_work_function_eV": 0.4, "segregation_energy_eV": -4.86}, "change_in_work_of_separation_eV_per_guest": {"r²SCAN": -1.41, "PBEsol": -1.22, "RPBE": -1.36}, "at_this_coverage": {"r²SCAN": {"J_m2": -0.29, "percent_of_the_clean_work": -8.4}}, "agreement": "The methods agree on the sign. In r²SCAN, PBEsol and RPBE it lowers the work of this parting, which may not be the easiest. They span 0.19 eV, or 13% of the largest."}, "with_the_guest_on_the_face_of_the_other_material": "No form there counted, so there's no value, though that parting may be the easier one.", "notes_on_the_results": {"doubts": ["In r²SCAN, PBEsol and RPBE, on the faces, the cell without the guest is magnetic, and the guest can change its moments.", "The clean TiSi2 parts more easily within itself, so this isn't where the joint would break, and its own atoms may also gain by staying on the other face.", "So its faces are metastable, and the value of a guest that disturbs them is unsure by up to about 0.4 eV."]}}, "structure": {"about": "The lowest form at the interface, relaxed in r²SCAN, in Å, from the guest outwards. The interface is normal to z.", "cell": [[9.515, 0.0, 0.0], [4.715, 8.265, 0.0], [0.858, 1.584, 25.104]], "atoms": "S 0.00 0.00 0.00; Si 1.25 1.78 0.18; Ti 0.02 -1.02 -2.05; Ti 2.25 -0.83 0.06; N -0.86 -0.82 2.50; Si -0.10 1.94 -2.01; Al -0.86 1.02 2.52; N 0.73 2.02 1.93; Si -2.31 0.38 -1.99; Al 0.73 -1.72 2.60; N 2.32 -0.81 2.11; Si 2.51 0.47 -2.08; Si -2.89 1.69 0.18; Si 1.13 -3.22 0.08; Al 2.31 1.03 2.54; N -2.46 1.94 1.94; Si -2.42 -2.15 -1.79; Si 2.32 -2.29 -2.13; Al -2.43 -1.71 2.56; N 0.76 -3.56 1.88; Ti 3.76 1.63 0.00; Si -4.10 -0.34 0.28; Si -2.20 -3.65 0.02; Ti 2.29 3.07 -1.92; Si -0.08 -3.91 -1.82; Si -1.21 -0.29 -4.15; Ti -2.42 3.21 -1.82; Ti 1.19 1.13 -4.12; N -4.02 -0.80 2.02; Al 0.69 3.82 2.45; N -2.41 -3.52 1.81; Si 1.25 -1.63 -4.18; N -0.90 1.12 4.44; N 3.88 1.99 2.07; N 0.76 -1.79 4.49; Al -0.89 -0.81 4.76; Al -4.07 1.06 2.58; Si -1.18 2.56 -4.13; N 2.25 1.03 4.44; Al -2.46 3.78 2.48; Ti -1.15 -3.03 -4.01; Ti -4.85 -1.04 -1.93; Al 0.67 1.98 4.98; N -2.55 -1.78 4.45; Si 3.62 -0.27 -4.15; Ti -3.50 1.10 -4.18; Al 2.29 -0.82 5.00; Si 4.82 1.76 -2.15; Si -3.49 -1.62 -4.10; Si 1.16 3.85 -4.11; N 0.66 3.81 4.35; Al -2.49 1.98 4.98; Al 3.89 3.80 2.50; Si 3.60 2.51 -4.16; N -4.07 1.03 4.46; Al 0.72 -3.57 5.03; Si -4.68 -3.76 -1.89; N -2.50 3.79 4.38; Si 1.24 -0.26 -6.27; Al -5.63 -1.73 2.55; Ti -1.11 1.11 -6.25; Al -4.08 -0.83 5.00; Si -1.06 -1.64 -6.24; Al 3.83 1.97 4.95; Al -2.48 -3.57 4.99; Si -5.99 -3.19 0.03; Si 1.30 2.53 -6.25; N -5.61 -3.53 1.84; N -0.91 -0.82 6.79; N 3.84 3.82 4.40; Ti 1.29 -3.01 -6.25; N 0.66 1.97 6.87; Si -3.50 -0.30 -6.28; N 2.26 -0.82 6.92; Ti 3.66 1.12 -6.28; N -5.64 -1.75 4.44; Si 3.70 -1.63 -6.27; Al -0.93 1.01 7.35; N -2.53 1.97 6.87; Al 0.64 -1.72 7.45; Si -1.13 -4.38 -6.25; Ti -3.47 -3.01 -6.26; Ti -5.87 -3.02 -4.12; Al 2.23 1.03 7.41; N 0.69 -3.58 6.93; Al -2.50 -1.73 7.36; N -4.12 -0.82 6.88; N 3.81 1.96 6.84; N -2.50 -3.59 6.88; Si 5.93 3.86 -4.07; Al -5.64 -3.56 5.00; Al 0.63 3.77 7.47; Si 0.15 0.48 -8.39; Al -4.12 1.03 7.35; Si 0.09 -2.30 -8.39; Ti -2.24 -0.93 -8.41; Al -2.54 3.77 7.51; Ti 2.50 -0.90 -8.38; Si -2.31 1.79 -8.36; Si 2.45 1.84 -8.40; Ti 0.10 3.23 -8.39; Si 6.06 2.53 -6.25; Al 3.80 3.77 7.44; N -0.97 1.01 9.23; Si -2.20 -3.63 -8.41; Si 2.54 -3.63 -8.35; Al -5.68 -1.73 7.49; N 2.20 1.02 9.31; N 0.61 -1.74 9.45; N -5.68 -3.57 6.92; Si -5.87 -4.40 -6.26; N -2.55 -1.76 9.24; Si 4.92 0.45 -8.42; Si -4.66 -2.28 -8.43; Al -1.05 -0.78 9.88; Al 0.59 1.90 9.89; N 0.60 3.75 9.37; N -4.16 1.02 9.22; Ti 4.86 3.21 -8.37; Al 2.20 -0.77 9.98; Al -2.57 1.81 9.87; N -2.58 3.74 9.46; Ti 0.19 -0.90 -10.54; Si 0.12 1.84 -10.52; Al -4.05 -0.77 9.87; Al 3.80 1.91 9.84; N 3.76 3.75 9.33; Si -2.16 0.49 -10.54; Si 2.61 0.49 -10.53; Si 2.56 -2.30 -10.50; Si -2.25 -2.29 -10.61; Ti -2.20 3.22 -10.40; Al -0.98 4.68 10.03; Si 0.22 -3.65 -10.49; N -5.71 -1.73 9.44; Al 2.18 4.71 9.90; Ti 2.54 3.23 -10.55; Ti -4.56 -0.90 -10.65; Si 4.90 1.84 -10.50; Si -4.49 -3.63 -10.53; Al 5.31 4.67 9.99; Si -2.51 0.08 12.07; Si -0.04 1.47 12.36; Ti -0.04 -1.36 12.43; Si 2.29 -0.09 12.47; Si -2.53 -2.81 12.35; Ti 2.25 2.82 12.50; Ti -2.50 2.85 12.48; Si -0.22 4.24 12.50; Si 4.47 1.45 12.36; Si 1.50 -4.32 -12.50; Ti -4.89 -1.35 12.49; Si 4.79 4.26 12.47"}, "notes_on_the_results": {"doubts": ["The clean interface is only metastable. "]}, "run_times": ["relaxations with the learned potential PET-MAD, which propose the guest's sites, 3 runs (96 to 153 atoms): 74 to 511 s each on 16 vCPUs (AMD EPYC, Intel Xeon).", "r²SCAN relaxation, 16 runs (96 to 153 atoms): 71 to 2,545 s each on 8 vCPUs (AMD EPYC, AMD EPYC 9755, Intel Xeon).", "r²SCAN single point, with a search for lower electronic states, in the DFT code, 2 runs (96 atoms): 318 to 859 s each on 8 vCPUs (AMD EPYC, Intel Xeon).", "PBEsol stresses of the perfect crystal, for its lattice, in the DFT code (6 atoms): 76 s on 16 vCPUs (AMD EPYC).", "PBEsol single point, with a search for lower electronic states, in the DFT code, 2 runs (96 atoms): 182 to 376 s each on 8 vCPUs (AMD EPYC, Intel Xeon).", "RPBE stresses of the perfect crystal, for its lattice, in the DFT code (6 atoms): 59 s on 16 vCPUs (AMD EPYC).", "RPBE single point, with a search for lower electronic states, in the DFT code, 2 runs (96 atoms): 148 to 697 s each on 8 vCPUs (AMD EPYC, Intel Xeon).", "r²SCAN single point, with a search for lower electronic states, in the DFT code, 6 runs (153 atoms): 517 to 1,168 s each on 16 vCPUs (AMD EPYC, Intel Xeon).", "PBEsol single point, with a search for lower electronic states, in the DFT code (153 atoms): 361 s on 16 vCPUs (Intel Xeon).", "PBEsol single point, with a search for lower electronic states, in the DFT code, 2 runs (153 atoms): 21 to 70 s each on one H200.", "RPBE single point, with a search for lower electronic states, in the DFT code (153 atoms): 283 s on 16 vCPUs (AMD EPYC).", "RPBE single point, with a search for lower electronic states, in the DFT code, 2 runs (153 atoms): 19 to 52 s each on one H200.", "r²SCAN relaxation (153 atoms): 28 s on one H200.", "r²SCAN relaxation, 6 runs (153 atoms): 530 to 4,214 s each on 16 vCPUs (AMD EPYC, Intel Xeon).", "r²SCAN single point, with a search for lower electronic states, in the DFT code (153 atoms): 115 s on one H200.", "r²SCAN relaxation, 2 runs (153 atoms): 34 to 41 s each on one H100.", "r²SCAN single point, with a search for lower electronic states, in the DFT code, 2 runs (153 atoms): 115 to 131 s each on one H100.", "PBEsol single point, with a search for lower electronic states, in the DFT code (153 atoms): 79 s on one H100.", "RPBE single point, with a search for lower electronic states, in the DFT code (153 atoms): 60 s on one H100."]}